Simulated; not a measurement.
{"formula": "CaYAuGa", "space_group": "P4mm", "property": "relaxed structure and formation energy", "method": {"name": "r²SCAN", "program": "dft", "known_error": "On alloys and other crystals with few anions or none in our tests, it missed measured formation enthalpies by 0.05 eV per atom and volumes by 1.5% on average. Its competing phases and elements may have used any of our builds. Put on one zero, their energies agreed within 0.13 meV per atom in nine of ten, but about one magnetic run in fifty ended in another state."}, "notes": ["A learned potential took the relaxation's first steps, and DFT finished it. No distortion of lower symmetry was looked for, except any that an order of spins or orbitals brings, so the crystal may be unstable against one.", "The values with spin–orbit coupling rest on a further run, with no atom moved. All the others leave it out.", "The hull is built from a list of measured and predicted phases of these elements, in the same method. Most of those were relaxed by a learned potential and then loosely by DFT, which in a few left the potential's cell as it was.", "In our tests the cohesive energies of 22 transition metals missed by 0.4 eV per atom on average, and a compound carries its elements' errors in proportion.", "The states at the Fermi level are averaged over about 0.1 eV.", "The formation energy is relative to fcc Ca, hcp Y (ferromagnetic in r²SCAN, unlike the real metal; the moments lower that metal by about 40 meV per Y atom), fcc Au and α-Ga.", "Our list of phases has no other structure of this formula, so none was compared."], "values": {"formation_energy_eV_per_atom": -0.725, "energy_above_hull_meV_per_atom": 83, "cohesive_energy_eV_per_atom": 3.84, "band_gap_eV": 0.0, "states_at_fermi_level_per_eV_per_atom": 0.46, "unenhanced_sommerfeld_coefficient_mJ_per_K2_per_mol_of_atoms": 1.09, "density_g_per_cm3": 6.98, "volume_Å3_per_atom": 23.54, "magnetic_order": "none", "formation_energy_with_spin_orbit_eV_per_atom": -0.735, "band_gap_with_spin_orbit_eV": 0.0, "states_at_fermi_level_with_spin_orbit_per_eV_per_atom": 0.47, "dimensions_of_bonding": 3, "is_polar": true, "nearest_neighbours_Å": {"Y–Au": 3.03, "Y–Ga": 3.08, "Ca–Au": 3.2}, "neighbours": {"Ca": "4 Au at 3.20 Å, 4 Ga at 3.20 Å, 2 Y at 3.57 and 3.67 Å and 4 Ca at 3.61 Å", "Y": "4 Au at 3.03 Å, 4 Ga at 3.08 Å, 2 Ca at 3.57 and 3.67 Å and 4 Y at 3.61 Å", "Au": "4 Y at 3.03 Å, 4 Ca at 3.20 Å, 1 Ga at 3.36 Å and 4 Au at 3.61 Å", "Ga": "4 Y at 3.08 Å, 4 Ca at 3.20 Å and 1 Au at 3.36 Å"}, "shortest_distances_of_other_pairs_Å": {"Ga–Ga": 3.61}, "lowest_mixture_of_other_formulas": [{"formula": "YGa", "space_group": "Cmcm", "share_of_atoms": 0.5, "formation_energy_eV_per_atom": -0.764, "structure_is_from": "the Materials Project"}, {"formula": "CaAu", "space_group": "P2_1/m", "share_of_atoms": 0.5, "formation_energy_eV_per_atom": -0.853, "structure_is_by_analogy": true}], "energy_above_that_mixture_meV_per_atom": 83}, "structure": {"cell": {"a": 3.608, "c": 7.233}, "sites": [["Ca", "1a", 0, 0, 0], ["Y", "1a", 0, 0, 0.4929], ["Au", "1b", 0.5, 0.5, 0.2669], ["Ga", "1b", 0.5, 0.5, 0.7319]], "relaxed_in": "r²SCAN", "before_relaxation": {"source": "a calculated one from the Alexandria database", "space_group": "P4mm", "cell": {"a": 3.641, "c": 7.256}, "sites": [["Ca", "1a", 0, 0, 0], ["Y", "1a", 0, 0, 0.4927], ["Au", "1b", 0.5, 0.5, 0.2668], ["Ga", "1b", 0.5, 0.5, 0.7325]]}}, "notes_on_the_results": {"notes": ["No lower state came from starting with parallel or opposed spins."]}, "run_times": {"relaxation_and_ground_state": ["The learned potential PET-MAD, first guess at the structure, which DFT may not use (4 atoms): 12 s on 4 vCPUs (AMD EPYC).", "r²SCAN single point, 11 runs: from 8 s (4 atoms, 400 k-points, light settings) to 50 s (8 atoms, 196 k-points, spin-polarised, light settings) on 4 vCPUs (Intel Xeon), summing to 4.0 min.", "r²SCAN relaxation (4 atoms, 384 k-points, 6 steps): 19 s on 4 vCPUs (Intel Xeon).", "r²SCAN relaxation (4 atoms, 2,250 k-points, 6 steps): 25 s on 16 vCPUs (Intel Xeon).", "r²SCAN single point with band energies (4 atoms, 486 k-points, bands at 234 k-points): 30 s on 4 vCPUs (Intel Xeon).", "r²SCAN single point with density of states (4 atoms, 1,600 k-points): 33 s on 4 vCPUs (Intel Xeon).", "r²SCAN+SOC single point with density of states (4 atoms, 1,600 k-points): 17 s on 16 vCPUs (AMD EPYC).", "Together these used 33 vCPU-minutes."]}}